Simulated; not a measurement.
{"series": "Ions by the loss of X from YCp2X, in the gas", "what_changes": "the ligand X", "about": "These values are gathered from the members' own records, and the series may have further members that aren't given here. A pair of members is compared in the methods that have both. The methods disagree on it if two put it in opposite orders, each by more than any stated margin, and it's otherwise too close to tell if one is within that margin. Signs are counted likewise. A percentage is null where the mean size is within the margin. Agreement between methods doesn't show that they're right.", "quantities": [{"quantity": "the threshold at 0 K of dissociative attachment, with the electron on what is lost, in eV", "methods_and_checks": ["A threshold is the least energy that an electron has to bring for the parts at rest, with no barrier or resonance calculated, and a negative one means that the step gives out energy. Single points in PySCF, in a triple-zeta basis with diffuse functions (quadruple zeta for CCSD(T)), on ωB97X-D3(BJ) structures, with a shared spin–orbit shift and, unless the value is vertical, zero-point energy. A member may never have been made. Each ion has the lowest form that any start reached. Other isomers weren't searched for, and may lie lower. Thresholds of attachment aren't checked against measurements."], "members": [{"member": "e⁻ + YCp3 → YCp2 + Cp⁻ (X = Cp)", "ωB97M-V": 2.39, "PBE0-D3(BJ)": 2.21, "r²SCAN-D4": 2.2, "B2GP-PLYP-D3(BJ)": 2.41}, {"member": "e⁻ + YCp2H → YCp2 + H⁻ (X = H)", "ωB97M-V": 2.52, "PBE0-D3(BJ)": 2.46, "r²SCAN-D4": 2.4, "B2GP-PLYP-D3(BJ)": 2.62}, {"member": "e⁻ + YCp2(SiH3) → YCp2 + SiH3⁻ (X = SiH3, silyl)", "ωB97M-V": 1.47, "PBE0-D3(BJ)": 1.46, "r²SCAN-D4": 1.37, "B2GP-PLYP-D3(BJ)": 1.62}, {"member": "e⁻ + YCp2Br → YCp2 + Br⁻ (X = Br)", "ωB97M-V": 1.69, "PBE0-D3(BJ)": 1.61, "r²SCAN-D4": 1.59, "B2GP-PLYP-D3(BJ)": 1.76}, {"member": "e⁻ + YCp2(SH) → YCp2 + SH⁻ (X = SH, sulfanyl)", "ωB97M-V": 2.07, "PBE0-D3(BJ)": 2.03, "r²SCAN-D4": 2.0, "B2GP-PLYP-D3(BJ)": 2.16}], "agreement": {"margin": 0.05, "all methods": {"on_each_member's_sign": {"agree": 5, "disagree": 0}, "on_each_pair's_order": {"agree": 10, "disagree": 0}}, "PBE0-D3(BJ) against ωB97M-V": {"on_each_member's_sign": {"agree": 5, "disagree": 0}, "on_each_pair's_order": {"agree": 10, "disagree": 0}, "mean_difference": -0.074, "mean_absolute_difference_as_percent_of_the_mean_size": 3.6, "mean_absolute_difference_in_changes_between_members_as_percent_of_their_mean_size": 13.6}, "r²SCAN-D4 against ωB97M-V": {"on_each_member's_sign": {"agree": 5, "disagree": 0}, "on_each_pair's_order": {"agree": 10, "disagree": 0}, "mean_difference": -0.116, "mean_absolute_difference_as_percent_of_the_mean_size": 5.7, "mean_absolute_difference_in_changes_between_members_as_percent_of_their_mean_size": 9.3}, "B2GP-PLYP-D3(BJ) against ωB97M-V": {"on_each_member's_sign": {"agree": 5, "disagree": 0}, "on_each_pair's_order": {"agree": 10, "disagree": 0}, "mean_difference": 0.086, "mean_absolute_difference_as_percent_of_the_mean_size": 4.2, "mean_absolute_difference_in_changes_between_members_as_percent_of_their_mean_size": 10.4}}}, {"quantity": "the threshold at 0 K of dissociative ionisation, in eV", "methods_and_checks": ["A threshold is the least energy that an electron has to bring for the parts at rest, with no barrier or resonance calculated, and a negative one means that the step gives out energy. Single points in PySCF, in a triple-zeta basis with diffuse functions (quadruple zeta for CCSD(T)), on ωB97X-D3(BJ) structures, with a shared spin–orbit shift and, unless the value is vertical, zero-point energy. A member may never have been made. Each ion has the lowest form that any start reached. Other isomers weren't searched for, and may lie lower. The check that follows covers only the members that are marked as within it. On 16 measured thresholds of dissociative ionisation (of halomethanes, three hydrides and three carbonyls), ωB97M-V is off by a mean of 0.25 eV (2.1%), which passes the limit of 3% that was set beforehand, as do its trends."], "members": [{"member": "e⁻ + YCp3 → YCp2⁺ + Cp + 2 e⁻ (X = Cp)", "ωB97M-V": 8.84, "PBE0-D3(BJ)": 8.66, "r²SCAN-D4": 8.67, "B2GP-PLYP-D3(BJ)": 8.96}, {"member": "e⁻ + YCp2H → YCp2⁺ + H + 2 e⁻ (X = H)", "ωB97M-V": 7.95, "PBE0-D3(BJ)": 7.76, "r²SCAN-D4": 7.87, "B2GP-PLYP-D3(BJ)": 7.85}, {"member": "e⁻ + YCp2(SiH3) → YCp2⁺ + SiH3 + 2 e⁻ (X = SiH3, silyl)", "ωB97M-V": 7.6, "PBE0-D3(BJ)": 7.49, "r²SCAN-D4": 7.43, "B2GP-PLYP-D3(BJ)": 7.58}, {"member": "e⁻ + YCp2Br → YCp2⁺ + Br + 2 e⁻ (X = Br)", "ωB97M-V": 9.59, "PBE0-D3(BJ)": 9.59, "r²SCAN-D4": 9.7, "B2GP-PLYP-D3(BJ)": 9.72}, {"member": "e⁻ + YCp2(SH) → YCp2⁺ + SH + 2 e⁻ (X = SH, sulfanyl)", "ωB97M-V": 9.01, "PBE0-D3(BJ)": 8.94, "r²SCAN-D4": 8.99, "B2GP-PLYP-D3(BJ)": 9.06}], "agreement": {"margin": 0.05, "all methods": {"on_each_member's_sign": {"agree": 5, "disagree": 0}, "on_each_pair's_order": {"agree": 10, "disagree": 0}}, "PBE0-D3(BJ) against ωB97M-V": {"on_each_member's_sign": {"agree": 5, "disagree": 0}, "on_each_pair's_order": {"agree": 10, "disagree": 0}, "mean_difference": -0.11, "mean_absolute_difference_as_percent_of_the_mean_size": 1.3, "mean_absolute_difference_in_changes_between_members_as_percent_of_their_mean_size": 9.7}, "r²SCAN-D4 against ωB97M-V": {"on_each_member's_sign": {"agree": 5, "disagree": 0}, "on_each_pair's_order": {"agree": 10, "disagree": 0}, "mean_difference": -0.066, "mean_absolute_difference_as_percent_of_the_mean_size": 1.3, "mean_absolute_difference_in_changes_between_members_as_percent_of_their_mean_size": 14.1}, "B2GP-PLYP-D3(BJ) against ωB97M-V": {"on_each_member's_sign": {"agree": 5, "disagree": 0}, "on_each_pair's_order": {"agree": 10, "disagree": 0}, "mean_difference": 0.036, "mean_absolute_difference_as_percent_of_the_mean_size": 1.0, "mean_absolute_difference_in_changes_between_members_as_percent_of_their_mean_size": 11.9}}}, {"quantity": "the threshold at 0 K of dissociative attachment, with the electron on what remains, in eV", "methods_and_checks": ["A threshold is the least energy that an electron has to bring for the parts at rest, with no barrier or resonance calculated, and a negative one means that the step gives out energy. Single points in PySCF, in a triple-zeta basis with diffuse functions (quadruple zeta for CCSD(T)), on ωB97X-D3(BJ) structures, with a shared spin–orbit shift and, unless the value is vertical, zero-point energy. A member may never have been made. Each ion has the lowest form that any start reached. Other isomers weren't searched for, and may lie lower. Thresholds of attachment aren't checked against measurements."], "members": [{"member": "e⁻ + YCp3 → YCp2⁻ + Cp (X = Cp)", "note": "In ωB97M-V, YCp2⁻ is a mixture of spins (⟨S²⟩ is 0.22, against 0.00 for a pure singlet), and no energy is corrected for that.", "ωB97M-V": 3.86, "PBE0-D3(BJ)": 3.56, "r²SCAN-D4": 3.41, "B2GP-PLYP-D3(BJ)": 3.92}, {"member": "e⁻ + YCp2H → YCp2⁻ + H (X = H)", "note": "In ωB97M-V, YCp2⁻ is a mixture of spins (⟨S²⟩ is 0.22, against 0.00 for a pure singlet), and no energy is corrected for that.", "ωB97M-V": 2.97, "PBE0-D3(BJ)": 2.66, "r²SCAN-D4": 2.61, "B2GP-PLYP-D3(BJ)": 2.81}, {"member": "e⁻ + YCp2(SiH3) → YCp2⁻ + SiH3 (X = SiH3, silyl)", "note": "In ωB97M-V, YCp2⁻ is a mixture of spins (⟨S²⟩ is 0.22, against 0.00 for a pure singlet), and no energy is corrected for that.", "ωB97M-V": 2.61, "PBE0-D3(BJ)": 2.39, "r²SCAN-D4": 2.17, "B2GP-PLYP-D3(BJ)": 2.54}, {"member": "e⁻ + YCp2Br → YCp2⁻ + Br (X = Br)", "note": "In ωB97M-V, YCp2⁻ is a mixture of spins (⟨S²⟩ is 0.22, against 0.00 for a pure singlet), and no energy is corrected for that.", "ωB97M-V": 4.61, "PBE0-D3(BJ)": 4.49, "r²SCAN-D4": 4.44, "B2GP-PLYP-D3(BJ)": 4.68}, {"member": "e⁻ + YCp2(SH) → YCp2⁻ + SH (X = SH, sulfanyl)", "note": "In ωB97M-V, YCp2⁻ is a mixture of spins (⟨S²⟩ is 0.22, against 0.00 for a pure singlet), and no energy is corrected for that.", "ωB97M-V": 4.03, "PBE0-D3(BJ)": 3.83, "r²SCAN-D4": 3.73, "B2GP-PLYP-D3(BJ)": 4.02}], "agreement": {"margin": 0.05, "all methods": {"on_each_member's_sign": {"agree": 5, "disagree": 0}, "on_each_pair's_order": {"agree": 10, "disagree": 0}}, "PBE0-D3(BJ) against ωB97M-V": {"on_each_member's_sign": {"agree": 5, "disagree": 0}, "on_each_pair's_order": {"agree": 10, "disagree": 0}, "mean_difference": -0.23, "mean_absolute_difference_as_percent_of_the_mean_size": 6.4, "mean_absolute_difference_in_changes_between_members_as_percent_of_their_mean_size": 9.5}, "r²SCAN-D4 against ωB97M-V": {"on_each_member's_sign": {"agree": 5, "disagree": 0}, "on_each_pair's_order": {"agree": 10, "disagree": 0}, "mean_difference": -0.344, "mean_absolute_difference_as_percent_of_the_mean_size": 9.5, "mean_absolute_difference_in_changes_between_members_as_percent_of_their_mean_size": 13.8}, "B2GP-PLYP-D3(BJ) against ωB97M-V": {"on_each_member's_sign": {"agree": 5, "disagree": 0}, "on_each_pair's_order": {"agree": 10, "disagree": 0}, "mean_difference": -0.022, "mean_absolute_difference_as_percent_of_the_mean_size": 2.0, "mean_absolute_difference_in_changes_between_members_as_percent_of_their_mean_size": 11.7}}}]}